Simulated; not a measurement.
{"material": "amorphous SiO₂/largely crystalline HfO₂ with an oxide layer of 75% Li and 25% Dy", "family": "dipole layers between amorphous silica and largely crystalline hafnia", "design": {"dopant": "Li", "codopant": "Dy", "share": 25}, "added_cations_1e14_per_cm2": {"Dy": 1.81, "Li": 5.44}, "method": "Learned potentials made this structure. NEP89 quenched the two films, and PET-MAD relaxed them, and then, with every mass set to 25 u, melted the middle of the stack at 5000 K, held it at 3200 K for 4.5 ps, cooled it to 1400 K in 9 ps and then to 100 K, and relaxed it. r²SCAN in our DFT code at 500 eV (PAW, Γ point, dipole correction) then relaxed it for up to 12 steps, towards 0.12 eV/Å. Atoms tagged 0 stayed where the potentials put them, and those tagged 2 moved as one body. The undoped stacks' and crystalline oxides' values were calculated beforehand in our DFT code, with the same PAW files. A threshold shift is the vacuum step of a blank, which is the same stack with a layer of HfO₂, less this stack's. The learned potential is poor for open 4f shells, so it melted Y in place of Dy, and only the DFT relaxation tells the two apart. There Dy is trivalent, with its 4f electrons held in the core, so their levels are left out of the gap.", "check_against_measurements": "This method missed its check: for six elements, differences between mean shifts were 0.32 V off, where 0.25 was allowed and predicting no change gives 0.44. That supports a large change's direction, and not its size. The other quantities are unchecked. Measured with Dy alone, in other stacks: about −0.25 V from a 1 nm cap, of which an unknown share reached the interface (Van Elshocht et al., Journal of Vacuum Science and Technology B 27, 209, 2009). No measured shift was compared for Li.", "limits": "There is no silicon channel, gate metal or fixed charge, and the layer was put at the interface by hand. The potentials have no explicit long-range electrostatics. PET-MAD's energies favour large dipoles more than r²SCAN's do, so it probably exaggerates differences between layers. The slab's free faces can set its gap. The melt's height is fixed by an assumed volume for each oxide, which the added thickness mostly repeats.", "note": "This is one small glass. Its step scatters from glass to glass by 0.6 to 1.2 V, depending on the layer, so only the mean of many is a prediction. A state's shares are as our DFT code divides it among the atoms, and another division would give other shares.", "caution": "Some of these results are doubtful; see the notes after them.", "zero_of_the_shifts": "The blank only adds HfO₂ to HfO₂, which should shift nothing, yet its vacuum step lies 0.26 ± 0.05 V from that of the stack with no layer, for an unknown cause. So the zero of these shifts is unsure by about that much, and those from the blank were mostly more negative than the measured ones.", "threshold_shift_of_all_cells_V": {"mean": -0.707, "standard_error": 0.075, "cells": 128, "mean_from_the_stack_with_no_layer": -0.443}, "r2SCAN": {"vacuum_step_hafnia_less_silica_eV": -3.113, "slab_gap_eV": 2.545, "highest_filled_state_shares": {"Si": 0.02, "O": 0.93, "Hf": 0.0, "Li": 0.01, "Dy": 0.03}, "lowest_empty_state_shares": {"Si": 0.0, "O": 0.4, "Hf": 0.6, "Li": 0.0, "Dy": 0.0}, "threshold_shift_V": 1.18, "largest_force_left_eV_per_angstrom": 0.113, "dopants": {"Dy": {"effective_coordination_number": 5.63, "oxygen_bond_angstrom": 2.274, "share_of_its_oxygens_on_Si": 0.64, "share_of_its_oxygens_on_Hf": 0.36}, "Li": {"effective_coordination_number": 3.3, "oxygen_bond_angstrom": 1.962, "share_of_its_oxygens_on_Si": 0.57, "share_of_its_oxygens_on_Hf": 0.57}}, "Si_O_Si_bridges": 41, "oxygens_on_one_Si": 14, "O_O_bonds": 0}, "structure_from_the_learned_potentials": {"cell_angstrom": [10.5, 10.5, 28.0], "elements": "Si O O O O Si Si O O O Si O Si O O Si Si O Si Si O O O O O O O Si O O Si O O O O O O O Si O Si Si O O Si O Si O O O O Si O O O O Si O O O Si O O Si O O Si O O Si Si Si O Hf Hf O O O O O O O O Hf O Hf O O O O O Hf O Hf O Hf O O O O O Hf Hf O O Hf Hf O O O O O Hf Hf O O O O Hf Hf O O O O Hf Hf O O O O Hf Hf O O Hf Hf O Hf Hf O O O Hf O Li Li Dy Li O O O Dy O Li Li O O Li", "tags": "00000101101101110010101010110010110000110110010101101101111000011010010022122212111111222121212112212111221211122211112212211211122222211221221111111111111111", "positions_angstrom": [[2.89, 8.423, 5.992], [7.888, 6.806, 6.341], [8.286, 2.009, 7.319], [9.665, 8.575, 5.844], [4.387, 8.602, 5.417], [5.742, 0.873, 14.01], [6.776, 9.222, 8.874], [4.264, 3.994, 9.589], [0.303, 5.506, 12.986], [8.072, 8.752, 8.01], [7.181, 3.618, 15.034], [5.797, 6.389, 12.255], [1.938, 3.24, 7.059], [8.37, 1.821, 10.789], [7.318, 8.455, 12.115], [9.452, 5.307, 10.048], [1.843, 8.073, 8.534], [3.144, 2.26, 6.58], [5.705, 8.643, 15.668], [1.388, 6.0, 6.534], [5.764, 2.186, 10.752], [4.971, 0.527, 5.827], [8.693, 3.598, 14.547], [1.742, 9.541, 5.635], [10.409, 6.531, 10.488], [8.966, 5.626, 8.529], [8.32, 5.346, 11.201], [6.439, 6.197, 13.745], [0.643, 9.047, 7.992], [0.4, 2.81, 6.755], [9.882, 2.116, 10.224], [2.182, 4.626, 6.296], [4.56, 8.494, 11.57], [6.122, 4.608, 14.234], [7.006, 9.18, 5.582], [5.868, 2.868, 6.272], [1.496, 6.551, 8.066], [10.315, 5.756, 6.237], [2.944, 8.49, 11.463], [6.899, 10.43, 9.948], [8.16, 8.385, 6.416], [6.947, 1.132, 11.031], [1.432, 0.181, 14.16], [10.125, 0.452, 6.365], [8.85, 5.644, 6.905], [2.806, 2.476, 11.049], [0.329, 9.528, 6.454], [2.328, 8.225, 10.014], [4.987, 1.571, 8.331], [10.024, 3.718, 10.012], [2.255, 7.329, 12.374], [9.874, 1.693, 7.336], [0.25, 1.543, 11.455], [6.67, 0.795, 12.648], [2.157, 7.042, 5.557], [6.342, 7.913, 9.792], [6.034, 7.808, 11.398], [2.247, 5.0, 11.034], [6.943, 8.471, 16.747], [5.635, 9.435, 7.747], [4.702, 1.822, 6.738], [6.578, 3.609, 8.633], [3.113, 8.473, 7.609], [1.858, 5.741, 12.452], [6.914, 3.86, 16.662], [1.97, 3.516, 8.644], [2.727, 3.772, 10.081], [10.328, 1.296, 8.821], [8.047, 4.34, 6.441], [5.353, 2.842, 9.335], [7.188, 3.207, 7.163], [5.518, 9.542, 6.134], [3.6, 2.023, 20.755], [0.099, 0.553, 22.148], [1.695, 7.016, 17.035], [7.095, 2.023, 20.76], [5.344, 4.51, 22.525], [5.35, 6.951, 22.576], [1.974, 2.618, 13.949], [5.351, 9.76, 22.522], [4.173, 1.215, 14.026], [8.014, 6.282, 13.874], [8.826, 8.674, 18.942], [0.387, 1.996, 18.217], [9.644, 8.805, 13.781], [10.43, 5.025, 18.567], [0.096, 4.551, 20.568], [0.094, 7.274, 20.763], [0.104, 9.802, 20.564], [6.535, 0.879, 17.841], [1.852, 9.757, 22.519], [3.361, 9.926, 18.199], [3.596, 4.551, 20.57], [3.521, 4.774, 18.336], [0.097, 2.025, 20.762], [6.997, 4.822, 18.508], [1.991, 8.447, 18.698], [3.597, 7.272, 20.766], [8.845, 4.51, 22.524], [8.648, 5.932, 18.321], [7.101, 7.27, 20.757], [1.939, 1.258, 12.339], [0.634, 9.038, 14.971], [5.397, 5.847, 18.564], [1.851, 1.699, 22.572], [3.6, 0.553, 22.147], [2.413, 1.296, 15.505], [8.843, 6.955, 22.583], [6.373, 2.101, 15.018], [10.39, 8.232, 16.81], [3.887, 0.972, 17.002], [3.603, 9.797, 20.565], [7.098, 5.804, 22.152], [8.846, 3.14, 21.05], [3.479, 6.228, 16.912], [6.112, 9.929, 14.711], [2.507, 9.965, 11.867], [5.596, 7.254, 14.766], [7.096, 0.555, 22.151], [8.847, 8.39, 21.048], [9.278, 3.31, 18.785], [1.845, 4.507, 22.524], [8.851, 9.763, 22.516], [5.234, 8.911, 18.928], [5.386, 2.332, 17.109], [1.846, 8.388, 21.048], [0.489, 5.37, 16.622], [1.662, 0.573, 18.873], [1.7, 10.08, 16.615], [5.345, 1.703, 22.578], [5.346, 3.142, 21.05], [5.35, 8.388, 21.049], [1.841, 6.949, 22.578], [7.098, 9.8, 20.567], [0.092, 5.803, 22.154], [7.058, 9.653, 18.444], [1.703, 3.42, 18.907], [1.848, 3.141, 21.048], [3.594, 5.802, 22.155], [1.745, 5.908, 18.806], [8.845, 1.703, 22.577], [7.098, 4.548, 20.569], [0.15, 9.543, 18.371], [3.796, 3.543, 16.785], [8.65, 7.495, 17.178], [7.897, 9.523, 13.457], [0.567, 4.161, 14.733], [3.658, 3.613, 13.586], [9.534, 0.554, 17.875], [2.675, 5.147, 13.734], [0.929, 2.391, 16.359], [9.253, 7.18, 12.232], [5.425, 3.292, 18.891], [4.846, 7.37, 17.736], [8.536, 4.53, 12.81], [4.34, 8.86, 16.506], [1.856, 7.542, 15.098], [3.479, 6.53, 14.792]]}, "structure_after_r2SCAN": {"cell_angstrom": [10.5, 10.5, 28.0], "elements": "Si O O O O Si Si O O O Si O Si O O Si Si O Si Si O O O O O O O Si O O Si O O O O O O O Si O Si Si O O Si O Si O O O O Si O O O O Si O O O Si O O Si O O Si O O Si Si Si O Hf Hf O O O O O O O O Hf O Hf O O O O O Hf O Hf O Hf O O O O O Hf Hf O O Hf Hf O O O O O Hf Hf O O O O Hf Hf O O O O Hf Hf O O O O Hf Hf O O Hf Hf O Hf Hf O O O Hf O Li Li Dy Li O O O Dy O Li Li O O Li", "tags": "00000101101101110010101010110010110000110110010101101101111000011010010022122212111111222121212112212111221211122211112212211211122222211221221111111111111111", "positions_angstrom": [[2.89, 8.423, 5.992], [7.888, 6.806, 6.341], [8.286, 2.009, 7.319], [9.665, 8.575, 5.844], [4.387, 8.602, 5.417], [5.967, 0.744, 13.889], [6.776, 9.222, 8.874], [4.292, 4.012, 9.553], [0.377, 5.469, 12.893], [8.072, 8.752, 8.01], [7.481, 3.461, 14.829], [5.994, 6.263, 12.153], [1.938, 3.24, 7.059], [8.389, 1.928, 10.701], [7.411, 8.398, 12.094], [9.528, 5.326, 10.012], [1.843, 8.073, 8.534], [3.144, 2.26, 6.58], [5.968, 8.476, 15.48], [1.388, 6.0, 6.534], [5.768, 2.167, 10.741], [4.971, 0.527, 5.827], [8.995, 3.454, 14.347], [1.742, 9.541, 5.635], [10.492, 6.56, 10.413], [8.966, 5.626, 8.529], [8.437, 5.362, 11.196], [6.695, 6.053, 13.608], [0.643, 9.047, 7.992], [0.4, 2.81, 6.755], [9.919, 2.153, 10.19], [2.182, 4.626, 6.296], [4.613, 8.335, 11.683], [6.43, 4.457, 14.054], [7.006, 9.18, 5.582], [5.868, 2.868, 6.272], [1.496, 6.551, 8.066], [10.315, 5.756, 6.237], [3.029, 8.479, 11.406], [6.977, 10.451, 9.893], [8.16, 8.385, 6.416], [7.013, 1.162, 10.942], [1.736, 0.086, 13.979], [10.125, 0.452, 6.365], [8.85, 5.644, 6.905], [2.833, 2.63, 11.1], [0.329, 9.528, 6.454], [2.445, 8.127, 9.977], [4.987, 1.571, 8.331], [10.134, 3.748, 10.01], [2.158, 7.435, 12.338], [9.874, 1.693, 7.336], [0.259, 1.532, 11.429], [6.847, 0.713, 12.523], [2.157, 7.042, 5.557], [6.33, 7.928, 9.792], [6.117, 7.739, 11.394], [2.306, 5.148, 10.884], [7.252, 8.296, 16.501], [5.635, 9.435, 7.747], [4.702, 1.822, 6.738], [6.578, 3.609, 8.633], [3.113, 8.473, 7.609], [1.896, 5.798, 12.329], [7.242, 3.685, 16.453], [1.97, 3.516, 8.644], [2.753, 3.852, 10.027], [10.328, 1.296, 8.821], [8.047, 4.34, 6.441], [5.36, 2.839, 9.322], [7.188, 3.207, 7.163], [5.518, 9.542, 6.134], [3.96, 1.799, 20.505], [0.46, 0.329, 21.898], [2.067, 6.817, 16.81], [7.456, 1.799, 20.51], [5.705, 4.286, 22.275], [5.711, 6.728, 22.326], [2.217, 2.519, 13.812], [5.712, 9.536, 22.271], [4.417, 1.084, 13.966], [8.252, 6.238, 13.828], [9.187, 8.432, 18.702], [0.689, 1.772, 18.028], [9.894, 8.799, 13.685], [10.78, 4.815, 18.315], [0.457, 4.327, 20.318], [0.454, 7.05, 20.513], [0.465, 9.578, 20.314], [6.866, 0.676, 17.619], [2.212, 9.533, 22.269], [3.726, 9.719, 18.012], [3.957, 4.328, 20.319], [3.86, 4.529, 18.091], [0.458, 1.802, 20.512], [7.349, 4.629, 18.271], [2.338, 8.241, 18.46], [3.958, 7.048, 20.515], [9.206, 4.286, 22.274], [8.999, 5.723, 18.059], [7.462, 7.046, 20.507], [1.991, 1.217, 12.208], [1.008, 8.889, 14.749], [5.742, 5.634, 18.345], [2.212, 1.475, 22.321], [3.961, 0.329, 21.896], [2.72, 1.199, 15.356], [9.204, 6.731, 22.333], [6.689, 1.943, 14.846], [10.753, 8.022, 16.557], [4.208, 0.765, 16.846], [3.964, 9.573, 20.314], [7.458, 5.58, 21.902], [9.206, 2.916, 20.8], [3.825, 5.96, 16.672], [6.343, 9.794, 14.564], [2.7, 10.021, 11.612], [5.809, 7.082, 14.618], [7.457, 0.331, 21.901], [9.208, 8.166, 20.798], [9.598, 3.106, 18.582], [2.206, 4.283, 22.274], [9.212, 9.539, 22.266], [5.622, 8.698, 18.705], [5.72, 2.112, 16.884], [2.207, 8.164, 20.798], [0.825, 5.207, 16.394], [1.984, 0.361, 18.664], [1.961, 9.956, 16.397], [5.706, 1.48, 22.328], [5.707, 2.918, 20.8], [5.711, 8.164, 20.799], [2.202, 6.725, 22.327], [7.459, 9.576, 20.317], [0.453, 5.579, 21.903], [7.446, 9.45, 18.19], [2.05, 3.195, 18.676], [2.209, 2.917, 20.798], [3.955, 5.578, 21.905], [2.086, 5.69, 18.585], [9.206, 1.479, 22.327], [7.459, 4.324, 20.319], [0.492, 9.331, 18.112], [4.075, 3.268, 16.557], [8.994, 7.242, 16.773], [8.126, 9.526, 13.352], [0.806, 4.016, 14.547], [3.659, 3.541, 12.969], [9.823, 0.333, 17.7], [2.784, 5.101, 13.501], [1.177, 2.258, 16.193], [9.384, 7.221, 12.156], [5.757, 3.084, 18.651], [5.193, 7.139, 17.506], [8.96, 4.568, 12.737], [4.618, 8.659, 16.356], [2.291, 7.433, 14.939], [3.811, 6.317, 14.589]]}, "notes_on_the_results": {"known_limit": "Where our DFT code holds a lanthanide's 4f shell in the core, it uses pslibrary's PAW files with an added f projector. That projector was set by agreement with VASP, so a repeat in VASP isn't wholly independent. "}, "run_times": ["melt and quench of 2 cells with the learned potential PET-MAD, 64 runs (158 atoms): 2,567 to 4,824 s each on 4 vCPUs (AMD EPYC, Intel Xeon).", "r²SCAN relaxation in our DFT code, 128 runs (158 atoms): 110 to 700 s each on 16 vCPUs (AMD EPYC, Intel Xeon).", "HSE06 single point in our DFT code, 4 runs (158 atoms): 462 to 659 s each on 16 vCPUs (AMD EPYC)."]}